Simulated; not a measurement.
{"formula": "CrNi5Al6", "space_group": "Cmmm", "property": "plasma frequency and Fermi velocity", "method": {"name": "r²SCAN", "program": "The DFT code and BoltzTraP2 26.3.1", "known_error": "In our tests on 28 metals, its plasma frequencies missed the measured ones by 13% in the median and were mostly too high, most of all in the magnets Fe and FeSn, at 1.7 and 2.6 times the measured."}, "notes": ["BoltzTraP2 interpolated the bands from 875 irreducible k-points. The sums over the Fermi surface are at 300 K, without spin–orbit coupling. The plasma frequency is Drude's, unscreened. All electrons are taken to have one mean free path λ, which isn't calculated. Correlations that make electrons heavier are left out.", "These are the figures of the magnetic order that is given, and can change much with that order.", "The remaining notes are on the crystal's structure and ground state.", "r²SCAN puts the magnetic metals Cr, Fe and Co too low in energy beside many of their compounds, so one that has been made can seem unstable, most of all where that element is among its competing phases.", "r²SCAN can give a metal moments that are too large, or that the real one lacks, and can choose the wrong order."], "caution": "The crystal's structure or ground state is in some doubt; see the notes after the results.", "structure": {"cell": {"a": 4.109, "b": 12.355, "c": 5.773}, "sites": [["Cr", "2a", 0, 0, 0], ["Ni", "2d", 0, 0, 0.5], ["Ni", "4i", 0, 0.3398, 0], ["Ni", "4j", 0, 0.3331, 0.5], ["Al", "4l", 0, 0.5, 0.2652], ["Al", "8n", 0, 0.172, 0.2548]], "relaxed_in": "r²SCAN", "starting_structure": "a calculated one from the Alexandria database"}, "values": {"plasma_frequency_eV": 3.59, "rms_fermi_velocity_1e5_m_per_s": 4.12, "resistivity_times_mean_free_path_1e-16_ohm_m2": 16.9, "lowest_plasma_frequency_eV": 2.61, "highest_plasma_frequency_eV": 4.67, "resistivity_times_mean_free_path_along_best_axis_1e-16_ohm_m2": 10.6, "resistivity_times_mean_free_path_along_worst_axis_1e-16_ohm_m2": 29.2}, "ground_state": {"method": "r²SCAN", "program": "dft", "energy_above_hull_meV_per_atom": 56, "magnetic_order": "antiferromagnetic", "kind_of_order_is_decided_in_this_method": false}, "notes_on_the_results": {"notes": ["The plasma frequency is 4.67 eV along a, 3.17 along b and 2.61 along c, with a root mean square of 3.59. On their own k-mesh, these sums have 0.35 states per eV and atom at the Fermi level.", "The resistivity times λ is 10.6 × 10⁻¹⁶ Ω m² along a, 20.6 along b and 29.2 along c, with a harmonic mean of 16.9.", "The remaining notes are on the crystal's structure and ground state.", "The magnetic order is undecided, since the lowest states are too close to rank with confidence."]}, "run_times": {"this_property": ["r²SCAN single point with band energies, 13 runs (24 atoms, 288 k-points, spin-polarised): from 42 s (bands at 66 k-points) to 68 s (bands at 292 k-points) on 16 vCPUs (AMD EPYC), summing to 14 min.", "BoltzTraP2, band interpolation and Boltzmann transport, 4 runs (24 atoms, 22 bands): from 7 s (66 irreducible k-points) to 12 s (875 irreducible k-points) on 4 vCPUs (AMD EPYC), summing to 33 s.", "Together these used 3.7 vCPU-hours."]}}